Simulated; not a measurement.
{"series": "A free film of a compound in the phase monoclinic (P2₁/c) with (-101) faces, 8 layers of cations thick, at its crystal's own lattice, with 2 × (O replaced by 2 F) on each face of the cell", "what_changes": "the compound", "about": "These values are gathered from the members' own records, and the series may have further members that aren't given here. A pair of members is compared in the methods that have both. The methods disagree on it if two put it in opposite orders, each by more than any stated margin, and it's otherwise too close to tell if one is within that margin. Signs are counted likewise. A percentage is null where the mean size is within the margin. Agreement between methods doesn't show that they're right.", "quantities": [{"quantity": "the mean surface energy of its two faces, against free HF and H2O at 0 K, in J/m²", "methods_and_checks": ["Single points, in VASP unless another code is named, on r²SCAN+rVV10 structures that the learned potential PET-MAD searched, at 0 K with static nuclei. One-shot HSE06 is HSE06's energy and levels on r²SCAN+rVV10's orbitals, without self-consistency. It hasn't been checked against measurements. A search with twice the effort, from another seed, found a lower form, by over 0.02 J/m², in 3 of 34 films with an ending or moved ions that keep their phase. The largest gain was 0.09 J/m², or 8% of their mean surface energy. The records give the forms so found, but a film with no such start may have missed as much."], "members": [{"member": "HfO2", "r²SCAN+rVV10": -0.335, "r²SCAN": -0.531, "PBEsol": -0.417, "LDA": -0.415, "one-shot HSE06": -0.507}, {"member": "ZrO2", "r²SCAN+rVV10": -0.417, "r²SCAN": -0.568, "PBEsol": -0.45, "LDA": -0.493, "one-shot HSE06": -0.498}, {"member": "Hf0.5Zr0.5O2", "note": "The bare film that its change counts from lies on another cut of the crystal, so that change includes rearranging the film from one cut to the other.", "r²SCAN+rVV10": -0.384, "r²SCAN": -0.573, "PBEsol": -0.462, "LDA": -0.454, "one-shot HSE06": -0.552}], "agreement": {"margin": 0.02, "all methods": {"on_each_member's_sign": {"agree": 3, "disagree": 0}, "on_each_pair's_order": {"agree": 1, "disagree": 1, "too_close_to_tell": 1}}, "r²SCAN against r²SCAN+rVV10": {"on_each_member's_sign": {"agree": 3, "disagree": 0}, "on_each_pair's_order": {"agree": 2, "disagree": 0, "too_close_to_tell": 1}, "mean_difference": -0.179, "mean_absolute_difference_as_percent_of_the_mean_size": 47.2, "mean_absolute_difference_in_changes_between_members_as_percent_of_their_mean_size": 54.9}, "PBEsol against r²SCAN+rVV10": {"on_each_member's_sign": {"agree": 3, "disagree": 0}, "on_each_pair's_order": {"agree": 2, "disagree": 0, "too_close_to_tell": 1}, "mean_difference": -0.0643, "mean_absolute_difference_as_percent_of_the_mean_size": 17.0, "mean_absolute_difference_in_changes_between_members_as_percent_of_their_mean_size": 59.8}, "LDA against r²SCAN+rVV10": {"on_each_member's_sign": {"agree": 3, "disagree": 0}, "on_each_pair's_order": {"agree": 3, "disagree": 0}, "mean_difference": -0.0753, "mean_absolute_difference_as_percent_of_the_mean_size": 19.9, "mean_absolute_difference_in_changes_between_members_as_percent_of_their_mean_size": 12.2}, "one-shot HSE06 against r²SCAN+rVV10": {"on_each_member's_sign": {"agree": 3, "disagree": 0}, "on_each_pair's_order": {"agree": 1, "disagree": 1, "too_close_to_tell": 1}, "mean_difference": -0.14, "mean_absolute_difference_as_percent_of_the_mean_size": 37.1, "mean_absolute_difference_in_changes_between_members_as_percent_of_their_mean_size": 111.0}}}, {"quantity": "the film's energy over the compound's usual crystal, against free HF and H2O at 0 K, in meV per cation", "methods_and_checks": ["Single points, in VASP unless another code is named, on r²SCAN+rVV10 structures that the learned potential PET-MAD searched, at 0 K with static nuclei. One-shot HSE06 is HSE06's energy and levels on r²SCAN+rVV10's orbitals, without self-consistency. It hasn't been checked against measurements. A search with twice the effort, from another seed, found a lower form, by over 0.02 J/m², in 3 of 34 films with an ending or moved ions that keep their phase. The largest gain was 0.09 J/m², or 8% of their mean surface energy. The records give the forms so found, but a film with no such start may have missed as much."], "members": [{"member": "HfO2", "r²SCAN+rVV10": -90.7, "r²SCAN": -143.8, "PBEsol": -112.8, "LDA": -112.3, "one-shot HSE06": -137.2}, {"member": "ZrO2", "r²SCAN+rVV10": -115.0, "r²SCAN": -156.7, "PBEsol": -124.3, "LDA": -136.2, "one-shot HSE06": -137.4}, {"member": "Hf0.5Zr0.5O2", "note": "The bare film that its change counts from lies on another cut of the crystal, so that change includes rearranging the film from one cut to the other.", "r²SCAN+rVV10": -105.0, "r²SCAN": -156.7, "PBEsol": -126.2, "LDA": -124.1, "one-shot HSE06": -150.9}], "agreement": {"margin": 3.0, "all methods": {"on_each_member's_sign": {"agree": 3, "disagree": 0}, "on_each_pair's_order": {"agree": 1, "disagree": 1, "too_close_to_tell": 1}}, "r²SCAN against r²SCAN+rVV10": {"on_each_member's_sign": {"agree": 3, "disagree": 0}, "on_each_pair's_order": {"agree": 2, "disagree": 0, "too_close_to_tell": 1}, "mean_difference": -48.8, "mean_absolute_difference_as_percent_of_the_mean_size": 47.2, "mean_absolute_difference_in_changes_between_members_as_percent_of_their_mean_size": 46.9}, "PBEsol against r²SCAN+rVV10": {"on_each_member's_sign": {"agree": 3, "disagree": 0}, "on_each_pair's_order": {"agree": 2, "disagree": 0, "too_close_to_tell": 1}, "mean_difference": -17.5, "mean_absolute_difference_as_percent_of_the_mean_size": 16.9, "mean_absolute_difference_in_changes_between_members_as_percent_of_their_mean_size": 52.7}, "LDA against r²SCAN+rVV10": {"on_each_member's_sign": {"agree": 3, "disagree": 0}, "on_each_pair's_order": {"agree": 3, "disagree": 0}, "mean_difference": -20.6, "mean_absolute_difference_as_percent_of_the_mean_size": 19.9, "mean_absolute_difference_in_changes_between_members_as_percent_of_their_mean_size": 10.3}, "one-shot HSE06 against r²SCAN+rVV10": {"on_each_member's_sign": {"agree": 3, "disagree": 0}, "on_each_pair's_order": {"agree": 1, "disagree": 1, "too_close_to_tell": 1}, "mean_difference": -38.3, "mean_absolute_difference_as_percent_of_the_mean_size": 36.9, "mean_absolute_difference_in_changes_between_members_as_percent_of_their_mean_size": 99.2}}}, {"quantity": "the film's gap, in eV", "methods_and_checks": ["Single points, in VASP unless another code is named, on r²SCAN+rVV10 structures that the learned potential PET-MAD searched, at 0 K with static nuclei. One-shot HSE06 is HSE06's energy and levels on r²SCAN+rVV10's orbitals, without self-consistency. The crystals' ionisation energies in HSE06, one-shot or self-consistent, against 9 from photoemission on oxides and GaN: 7% off on average (our mark is 10%), and 3 are too large in size; the changes between them are 71% off (mark 50%), and 24 of 27 go the right way. This missed our marks. A search with twice the effort, from another seed, found a lower form, by over 0.02 J/m², in 3 of 34 films with an ending or moved ions that keep their phase. The largest gain was 0.09 J/m², or 8% of their mean surface energy. The records give the forms so found, but a film with no such start may have missed as much. One-shot gaps are wider than self-consistent ones by 10% in TiO2, 32% in CeO2, and within 5% of them in our other compounds that had both."], "members": [{"member": "HfO2", "r²SCAN+rVV10": 4.69, "one-shot HSE06": 5.9}, {"member": "ZrO2", "r²SCAN+rVV10": 4.31, "one-shot HSE06": 5.49}, {"member": "Hf0.5Zr0.5O2", "note": "The bare film that its change counts from lies on another cut of the crystal, so that change includes rearranging the film from one cut to the other.", "r²SCAN+rVV10": 4.39, "one-shot HSE06": 5.58}], "agreement": {"margin": 0.05, "one-shot HSE06 against r²SCAN+rVV10": {"on_each_member's_sign": {"agree": 3, "disagree": 0}, "on_each_pair's_order": {"agree": 3, "disagree": 0}, "mean_difference": 1.19, "mean_absolute_difference_as_percent_of_the_mean_size": 26.7, "mean_absolute_difference_in_changes_between_members_as_percent_of_their_mean_size": 7.9}}}, {"quantity": "the crystal's ionisation energy through the film's faces, as their mean, in eV", "methods_and_checks": ["Single points, in VASP unless another code is named, on r²SCAN+rVV10 structures that the learned potential PET-MAD searched, at 0 K with static nuclei. One-shot HSE06 is HSE06's energy and levels on r²SCAN+rVV10's orbitals, without self-consistency. The crystals' ionisation energies in HSE06, one-shot or self-consistent, against 9 from photoemission on oxides and GaN: 7% off on average (our mark is 10%), and 3 are too large in size; the changes between them are 71% off (mark 50%), and 24 of 27 go the right way. This missed our marks. A search with twice the effort, from another seed, found a lower form, by over 0.02 J/m², in 3 of 34 films with an ending or moved ions that keep their phase. The largest gain was 0.09 J/m², or 8% of their mean surface energy. The records give the forms so found, but a film with no such start may have missed as much. One-shot gaps are wider than self-consistent ones by 10% in TiO2, 32% in CeO2, and within 5% of them in our other compounds that had both."], "members": [{"member": "HfO2", "r²SCAN+rVV10": 9.27, "one-shot HSE06": 10.01}, {"member": "ZrO2", "r²SCAN+rVV10": 8.56, "one-shot HSE06": 9.29}, {"member": "Hf0.5Zr0.5O2", "note": "The bare film that its change counts from lies on another cut of the crystal, so that change includes rearranging the film from one cut to the other.", "r²SCAN+rVV10": 9.18, "one-shot HSE06": 9.92}], "agreement": {"margin": 0.05, "one-shot HSE06 against r²SCAN+rVV10": {"on_each_member's_sign": {"agree": 3, "disagree": 0}, "on_each_pair's_order": {"agree": 3, "disagree": 0}, "mean_difference": 0.737, "mean_absolute_difference_as_percent_of_the_mean_size": 8.2, "mean_absolute_difference_in_changes_between_members_as_percent_of_their_mean_size": 1.4}}}, {"quantity": "the energy of the change from the bare film, against free HF and H2O at 0 K, in eV for each (O replaced by 2 F)", "methods_and_checks": ["Single points, in VASP unless another code is named, on r²SCAN+rVV10 structures that the learned potential PET-MAD searched, at 0 K with static nuclei. One-shot HSE06 is HSE06's energy and levels on r²SCAN+rVV10's orbitals, without self-consistency. It hasn't been checked against measurements. A search with twice the effort, from another seed, found a lower form, by over 0.02 J/m², in 3 of 34 films with an ending or moved ions that keep their phase. The largest gain was 0.09 J/m², or 8% of their mean surface energy. The records give the forms so found, but a film with no such start may have missed as much."], "members": [{"member": "HfO2", "r²SCAN+rVV10": -2.366, "r²SCAN": -2.324, "PBEsol": -2.07, "LDA": -2.304, "one-shot HSE06": -2.143}, {"member": "ZrO2", "r²SCAN+rVV10": -2.286, "r²SCAN": -2.245, "PBEsol": -1.978, "LDA": -2.22, "one-shot HSE06": -2.059}, {"member": "Hf0.5Zr0.5O2", "note": "The bare film that its change counts from lies on another cut of the crystal, so that change includes rearranging the film from one cut to the other.", "r²SCAN+rVV10": -2.307, "r²SCAN": -2.297, "PBEsol": -2.039, "LDA": -2.222, "one-shot HSE06": -2.15}], "agreement": {"margin": 0.03, "all methods": {"on_each_member's_sign": {"agree": 3, "disagree": 0}, "on_each_pair's_order": {"agree": 1, "disagree": 0, "too_close_to_tell": 2}}, "r²SCAN against r²SCAN+rVV10": {"on_each_member's_sign": {"agree": 3, "disagree": 0}, "on_each_pair's_order": {"agree": 1, "disagree": 0, "too_close_to_tell": 2}, "mean_difference": 0.031, "mean_absolute_difference_as_percent_of_the_mean_size": 1.3, "mean_absolute_difference_in_changes_between_members_as_percent_of_their_mean_size": 40.0}, "PBEsol against r²SCAN+rVV10": {"on_each_member's_sign": {"agree": 3, "disagree": 0}, "on_each_pair's_order": {"agree": 2, "disagree": 0, "too_close_to_tell": 1}, "mean_difference": 0.291, "mean_absolute_difference_as_percent_of_the_mean_size": 12.5, "mean_absolute_difference_in_changes_between_members_as_percent_of_their_mean_size": 50.0}, "LDA against r²SCAN+rVV10": {"on_each_member's_sign": {"agree": 3, "disagree": 0}, "on_each_pair's_order": {"agree": 2, "disagree": 0, "too_close_to_tell": 1}, "mean_difference": 0.071, "mean_absolute_difference_as_percent_of_the_mean_size": 3.1, "mean_absolute_difference_in_changes_between_members_as_percent_of_their_mean_size": 28.7}, "one-shot HSE06 against r²SCAN+rVV10": {"on_each_member's_sign": {"agree": 3, "disagree": 0}, "on_each_pair's_order": {"agree": 1, "disagree": 0, "too_close_to_tell": 2}, "mean_difference": 0.202, "mean_absolute_difference_as_percent_of_the_mean_size": 8.7, "mean_absolute_difference_in_changes_between_members_as_percent_of_their_mean_size": 87.5}}}, {"quantity": "the mean surface stress, in N/m", "methods_and_checks": ["Single points, in VASP unless another code is named, on r²SCAN+rVV10 structures that the learned potential PET-MAD searched, at 0 K with static nuclei. One-shot HSE06 is HSE06's energy and levels on r²SCAN+rVV10's orbitals, without self-consistency. It hasn't been checked against measurements. A search with twice the effort, from another seed, found a lower form, by over 0.02 J/m², in 3 of 34 films with an ending or moved ions that keep their phase. The largest gain was 0.09 J/m², or 8% of their mean surface energy. The records give the forms so found, but a film with no such start may have missed as much."], "members": [{"member": "HfO2", "r²SCAN+rVV10": -1.01}, {"member": "ZrO2", "r²SCAN+rVV10": -0.31}, {"member": "Hf0.5Zr0.5O2", "note": "The bare film that its change counts from lies on another cut of the crystal, so that change includes rearranging the film from one cut to the other.", "r²SCAN+rVV10": -0.88}]}]}